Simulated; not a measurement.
{"formula": "MnS", "space_group": "F-43m", "property": "the electronic and static permittivities, Born charges and optical vibrations at Γ", "method": {"name": "the dielectric response, starting from the crystal as relaxed in PBE0", "program": "our DFT code", "run_in": "PBE0", "as_run": ["Our DFT code calculated the response to a field and the vibrations at Γ by perturbation theory in PBE0, for the relaxed crystal, in its magnetic order and averaged over that order's domains. The force constants come from a coarser k-mesh than usual, on which soft polar vibrations come out too soft."], "by_quantity": ["birefringence: PBE0, of the electrons alone, at long wavelengths; in size", "refractive index: PBE0, of the electrons alone, at long wavelengths"], "in_general": "Perturbation theory gives the electronic permittivity and, except in most magnets, the Born charges. Where it can't take the ground state's functional, another stands in. Harmonic vibrations give the ions' part. Against measurements, r²SCAN's electronic permittivity was typically 5% off (HSE06's 2%), at worst 31% high or 66% low, and the top frequency 3%. Across 120 crystals, r²SCAN's static permittivity was typically 4% off below 20, and 21% above. Our DFT code gives the electrons' response and force constants. A repeat uses VASP. Our own scripts take slopes where runs give only forces or Berry phases, impose symmetry and sum rules, find the modes, and apply Gonze and Lee's formulas."}, "caution": "Some of these results are doubtful; see the notes after them.", "values": {"electronic_permittivity": 4.88, "static_permittivity": 7.5, "refractive_index": 2.208, "birefringence": 0, "lowest_optical_vibration_at_Γ_in_cm⁻¹": 279, "highest_vibration_at_Γ_without_the_longitudinal_shift_in_cm⁻¹": 279, "highest_vibration_at_Γ_with_the_longitudinal_shift_in_cm⁻¹": 346}, "structure": {"cell": {"a": 5.613}, "sites": [["Mn", "4a", 0, 0, 0], ["S", "4c", 0.25, 0.25, 0.25]], "relaxed_in": "PBE0", "starting_structure": "a measured one from the Crystallography Open Database"}, "notes_on_the_results": {"notes": ["Our DFT code calculated the response to a field and the vibrations at Γ by perturbation theory in PBE0, for the relaxed crystal, in its magnetic order and averaged over that order's domains. The force constants come from a coarser k-mesh than usual, on which soft polar vibrations come out too soft.", "Electronic permittivity ε∞, with the ions held: 4.88. Well below the gap and above the vibrations, the mean gives a refractive index of 2.208.", "Born charges in e, as means over directions: Mn +1.93, S −1.93.", "Static permittivity, with the ions free and the cell held: 7.49. The ions' part comes from the vibration at 279 cm⁻¹, whose kinetic energy is 63% S and 37% Mn.", "Optical vibrations at Γ, without the longitudinal shift, in cm⁻¹: 279* (×3). Those marked * are infrared-active. With the field that a long polar wave brings, the highest frequency in any direction is 346 cm⁻¹."]}, "run_times": {"this_calculation": ["Our DFT code, PBE0 DFPT Γ-point phonons with their ground state (8 atoms, 3×3×3 k-mesh, spin-polarised): 5.5 min on 16 vCPUs (Intel Xeon).", "Our DFT code, PBE0 single point (8 atoms, 32 k-points, spin-polarised): 52 s on 16 vCPUs (Intel Xeon).", "Our DFT code, PBE0 DFPT permittivity and Born charges with their ground state, 2 runs (8 atoms, spin-polarised): 4.4 min (32 k-points) and 12 min (5×5×5 k-mesh) on 32 vCPUs.", "Together these used 10 vCPU-hours."]}}